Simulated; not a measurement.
{"formula": "Sc6CoAl2", "space_group": "P-62m", "property": "optical response and colour of a metal", "method": {"name": "r²SCAN", "program": "dft", "known_error": "In our tests on 21 metals, its reflectance near 633 nm missed the measured one by 4 percentage points in the median, but by 19 to 28 in copper, TiN and AuAl₂, and in an earlier test by 38 in VN."}, "notes": ["The spectrum is that of independent particles, without local fields or spin–orbit coupling. The free electrons' damping isn't calculated, but taken as 0.1 eV. The transitions between bands are smeared by 0.1 eV, and their lifetimes, which would smooth peaks and dips, are left out.", "A reflectance is a flat surface's at normal incidence, and the colour is that of its mirror reflection in daylight. They and ε are means over polarisations. The film is free-standing and has that mean ε, and the sunlight is AM1.5G. The sphere is far smaller than the wavelength, and a value for a range is a mean over photon energy.", "These are the figures of the magnetic order that is given, and can change much with that order. The plasma energy and colour can be far off if the moments are false.", "The lowest plasmon is taken as the first energy at which ε₁ rises through zero with an ε₂ under 2, or under 5 if that zero is sharp. The strongest peak of energy loss can lie far higher. Over 8 eV ε₁ often grazes zero, so the plasmon can be many eV wide, and another zero could have counted. Its energy hasn't been tested against measurement.", "The remaining notes are on the crystal's structure and ground state.", "r²SCAN puts the magnetic metals Cr, Fe and Co too low in energy beside many of their compounds, so one that has been made can seem unstable, most of all where that element is among its competing phases.", "r²SCAN can give a metal moments that are too large, or that the real one lacks, and can choose the wrong order."], "structure": {"cell": {"a": 8.013, "c": 3.393}, "sites": [["Sc", "3f", 0.394, 0, 0], ["Sc", "3g", 0.753, 0, 0.5], ["Co", "1a", 0, 0, 0], ["Al", "2d", "1/3", "2/3", 0.5]], "relaxed_in": "r²SCAN", "starting_structure": "a calculated one from the Open Quantum Materials Database"}, "values": {"unscreened_plasma_energy_of_free_electrons_eV": 2.56, "least_unscreened_plasma_energy_over_polarisations_eV": 1.6, "polarisation_of_plasmon_and_onset": "along c", "lowest_plasmon_eV": 13.76, "interband_onset_eV": null, "reflectance_percent": {"450 nm": 45, "550 nm": 46, "633 nm": 49, "650 nm": 50}, "permittivity_at_633_nm": {"ε1": -0.23, "ε2": 15}, "interband_ε2": {"0.5 eV": 49, "0.75 eV": 31, "1 eV": 32, "1.25 eV": 25, "1.5 eV": 22, "2 eV": 15, "3 eV": 12, "5 eV": 6.1}, "plasmonic_quality_−ε1/ε2_at_633_nm": 0.02, "colour_CIELAB": {"L*": 74, "a*": 3, "b*": 1, "C*": 3}, "sunlight_absorbed_by_an_opaque_piece_percent": 47, "daylight_through_a_10_nm_film_percent": 33, "width_of_hyperbolic_range_eV": 0.0, "absorption_of_a_small_sphere_in_water_um2_per_um3": {"400 to 700 nm": 19, "700 to 1350 nm": 6.0}, "mean_interband_ε2_from_800_to_2500_nm": 30}, "ground_state": {"method": "r²SCAN", "program": "dft", "energy_above_hull_meV_per_atom": 37, "magnetic_order": "ferromagnetic"}, "notes_on_the_results": {"notes": ["The free electrons' plasma energy is 2.56 eV (1.6 across c and 3.8 along c). The plasmon is given for light polarised along c, where the crystal conducts best. That polarisation's ε₁ first rises through zero at 2.64 eV, but with an ε₂ of 10 that is too damped to count as a plasmon. The lowest zero that is sharp, or has little loss, is the plasmon at 13.76 eV.", "Up to 8 eV, the mean ε₂ of the transitions between bands has a local peak of 7.2 at 6.1 eV. For light polarised along c, the ε₂ of the transitions between bands is already over 1 at 0.3 eV, the lowest energy that is looked at, so no onset is given. A clear window, in which it stays under 1 just above the plasmon, is looked for only where the plasmon lies under 5 eV.", "At 633 nm, by axis, ε is 0.10 + 15i across c and −0.89 + 14i along c.", "The absorption of a small sphere of it in water has no strong, clear peak between 0.5 and 5 eV, but rises to 81 μm² per μm³ by 5 eV. The sphere's plasmon needs ε₁ near −3.5 and a small ε₂.", "From 0.3 eV, the lowest energy that is looked at, to 1.54 eV, ε₁ is negative for one polarisation and positive for another, and that is the widest of several such stretches. But to count as hyperbolic it has to be larger in size than ε₂ in both, and no such range is 0.05 eV wide. Within that stretch it comes nearest at 0.68 eV, where ε is 16 + 27i across c and −27 + 48i along c."]}, "run_times": {"this_property": ["r²SCAN single point with independent-particle optics (9 atoms, 540 k-points, 138 bands, k·p interpolation between the k-points, spin-polarised): 3.8 min on 4 vCPUs (AMD EPYC)."]}}